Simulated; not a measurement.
{"material": "amorphous SiO₂/largely crystalline HfO₂ with an oxide layer of 50% Eu and 50% Rb", "family": "dipole layers between amorphous silica and largely crystalline hafnia", "design": {"dopant": "Eu", "codopant": "Rb", "share": 50}, "added_cations_1e14_per_cm2": {"Eu": 3.63, "Rb": 3.63}, "method": "Learned potentials made this structure. NEP89 quenched the two films, and PET-MAD relaxed them, and then, with every mass set to 25 u, melted the middle of the stack at 5000 K, held it at 3200 K for 4.5 ps, cooled it to 1400 K in 9 ps and then to 100 K, and relaxed it. r²SCAN in VASP at 420 eV (PAW, Γ point, dipole correction) then relaxed it for up to 12 steps, towards 0.12 eV/Å. Atoms tagged 0 stayed where the potentials put them, and those tagged 2 moved as one body. A threshold shift is the vacuum step of a blank, which is the same stack with a layer of HfO₂, less this stack's. The learned potential is poor for open 4f shells, so it melted Y in place of Eu, and only the DFT relaxation tells the two apart. There Eu is trivalent, with its 4f electrons held in the core, so their levels are left out of the gap. Our DFT code has no PAW file of Eu, Gd or Yb with 4f in the core, so VASP calculated these cells. The undoped ones are our DFT code's.", "check_against_measurements": "This method missed its check: for six elements, differences between mean shifts were 0.32 V off, where 0.25 was allowed and predicting no change gives 0.44. That supports a large change's direction, and not its size. The other quantities are unchecked. No measured shift was compared for Eu. No measured shift was compared for Rb.", "limits": "There is no silicon channel, gate metal or fixed charge, and the layer was put at the interface by hand. The potentials have no explicit long-range electrostatics. PET-MAD's energies favour large dipoles more than r²SCAN's do, so it probably exaggerates differences between layers. The slab's free faces can set its gap. The melt's height is fixed by an assumed volume for each oxide, which the added thickness mostly repeats.", "note": "This is one small glass. Its step scatters from glass to glass by 0.6 to 1.2 V, depending on the layer, so only the mean of many is a prediction. A state's shares are of its weight inside VASP's PAW spheres, and another division would give other shares.", "zero_of_the_shifts": "The blank only adds HfO₂ to HfO₂, which should shift nothing, yet its vacuum step lies 0.26 ± 0.05 V from that of the stack with no layer, for an unknown cause. So the zero of these shifts is unsure by about that much, and those from the blank were mostly more negative than the measured ones.", "threshold_shift_of_all_cells_V": {"mean": -1.35, "standard_error": 0.097, "cells": 124, "mean_from_the_stack_with_no_layer": -1.085}, "r2SCAN": {"vacuum_step_hafnia_less_silica_eV": 0.052, "slab_gap_eV": 3.598, "highest_filled_state_shares": {"O": 0.91, "Si": 0.0, "Hf": 0.08, "Rb": 0.0, "Eu": 0.01}, "lowest_empty_state_shares": {"O": 0.48, "Si": 0.43, "Hf": 0.01, "Rb": 0.01, "Eu": 0.08}, "threshold_shift_V": -1.645, "largest_force_left_eV_per_angstrom": 0.395, "dopants": {"Eu": {"effective_coordination_number": 5.11, "oxygen_bond_angstrom": 2.273, "share_of_its_oxygens_on_Si": 0.47, "share_of_its_oxygens_on_Hf": 0.59}, "Rb": {"effective_coordination_number": 5.61, "oxygen_bond_angstrom": 2.974, "share_of_its_oxygens_on_Si": 0.5, "share_of_its_oxygens_on_Hf": 0.55}}, "Si_O_Si_bridges": 43, "oxygens_on_one_Si": 10, "O_O_bonds": 0}, "structure_from_the_learned_potentials": {"cell_angstrom": [10.5, 10.5, 29.0], "elements": "O O O Si O O Si O O Si Si Si O O Si Si O Si O Si O Si Si Si O O Si O Si O O O Si Si O O Si O O Si O O Si O O O O O O O O O O Si O Si Si O O Si O O O O O O O O Si O O O O O O O Hf Hf Hf Hf Hf Hf O Hf O Hf O O O O Hf O Hf O O O Hf O O Hf O O O O O O Hf Hf O O O O Hf Hf O O O O O O O O O O Hf O O O O O Hf Hf Hf Hf O Hf O Hf O O O O O Hf O O Rb O Eu Rb Eu Eu O O Rb O O Rb O Eu", "tags": "1001000010000011101111011111001000101000010000101111001100011000011101012112222121111112122211222211221111112121212121112122212122112222121212211111111111111111", "positions_angstrom": [[2.045, 9.471, 12.574], [1.394, 6.51, 7.292], [8.62, 4.161, 5.035], [0.026, 5.696, 10.15], [8.257, 10.079, 8.574], [5.277, 7.773, 5.507], [3.845, 8.242, 6.074], [9.301, 0.424, 6.473], [4.991, 8.424, 9.895], [4.896, 7.31, 8.785], [1.675, 0.043, 8.66], [8.517, 4.153, 8.163], [9.757, 8.275, 7.206], [2.667, 0.768, 7.623], [7.901, 10.233, 10.181], [6.668, 2.404, 11.024], [5.612, 2.704, 12.237], [6.628, 7.547, 6.36], [4.236, 5.971, 9.429], [2.947, 10.366, 11.648], [4.039, 1.943, 9.718], [4.304, 6.585, 12.976], [4.367, 3.67, 6.078], [5.573, 8.773, 11.34], [6.767, 0.858, 10.509], [9.298, 0.075, 10.855], [5.064, 3.489, 13.601], [9.237, 5.1, 13.806], [2.022, 5.938, 5.91], [6.277, 7.185, 7.927], [7.178, 9.008, 11.045], [3.202, 4.806, 5.943], [3.911, 0.792, 6.613], [8.727, 9.536, 7.124], [6.336, 3.038, 9.527], [3.847, 7.892, 7.678], [0.274, 5.425, 13.372], [3.892, 2.138, 5.655], [4.679, 3.568, 7.667], [0.535, 7.675, 8.013], [0.061, 2.708, 6.204], [4.942, 5.112, 13.308], [7.195, 4.681, 5.705], [7.486, 8.92, 6.293], [1.434, 8.998, 8.256], [0.747, 5.16, 5.193], [10.495, 5.86, 11.754], [3.81, 9.864, 5.832], [10.361, 7.13, 9.398], [8.092, 2.865, 11.619], [5.554, 7.514, 12.374], [2.859, 1.502, 12.048], [7.202, 4.192, 7.243], [10.064, 4.243, 5.854], [3.504, 4.033, 11.094], [3.092, 5.479, 10.502], [5.148, 2.332, 8.595], [7.341, 6.294, 5.644], [0.371, 0.977, 8.459], [2.932, 2.561, 10.734], [2.282, 10.421, 10.147], [2.702, 7.331, 5.32], [9.688, 4.899, 7.306], [8.979, 2.593, 8.279], [5.714, 4.137, 5.227], [1.614, 5.372, 9.837], [1.447, 2.683, 10.214], [9.216, 4.719, 9.66], [9.943, 1.676, 7.328], [3.185, 6.485, 11.781], [5.21, 1.019, 7.609], [4.544, 9.951, 11.805], [9.994, 0.896, 23.965], [10.089, 10.186, 20.382], [2.71, 9.85, 20.364], [1.245, 3.289, 21.949], [2.997, 4.706, 22.43], [1.244, 2.044, 23.537], [8.25, 7.288, 23.54], [10.167, 3.083, 17.312], [6.497, 4.708, 22.43], [7.944, 5.39, 19.225], [4.082, 7.695, 18.926], [8.902, 8.641, 19.621], [0.788, 6.672, 14.27], [2.266, 8.567, 18.83], [8.975, 6.92, 18.455], [8.256, 8.538, 21.958], [8.676, 3.406, 15.977], [1.246, 5.817, 22.15], [9.997, 9.953, 22.443], [1.248, 8.538, 21.957], [1.488, 1.041, 19.915], [1.349, 6.844, 19.132], [10.0, 8.585, 23.92], [2.996, 8.587, 23.913], [8.246, 2.042, 23.535], [2.994, 3.339, 23.905], [3.135, 4.781, 20.266], [4.706, 3.172, 19.761], [9.995, 3.338, 23.91], [4.745, 0.568, 22.146], [6.222, 1.892, 19.907], [10.228, 8.853, 15.528], [7.007, 7.304, 19.975], [8.27, 3.391, 18.53], [5.168, 6.888, 20.276], [1.675, 2.215, 14.127], [4.748, 5.821, 22.142], [3.73, 2.857, 14.248], [6.494, 3.338, 23.901], [3.199, 1.956, 19.908], [2.994, 9.955, 22.439], [6.742, 3.52, 16.802], [3.001, 6.144, 23.958], [6.103, 4.93, 20.223], [8.248, 0.565, 22.151], [1.836, 0.152, 18.147], [1.288, 4.173, 13.487], [2.082, 8.315, 16.792], [2.996, 0.898, 23.961], [1.0, 2.659, 15.915], [1.244, 0.566, 22.152], [4.743, 3.294, 21.947], [6.495, 9.956, 22.439], [7.547, 9.844, 19.068], [6.498, 6.144, 23.958], [9.598, 1.093, 17.513], [8.252, 3.289, 21.949], [8.248, 5.818, 22.146], [0.427, 10.314, 16.7], [7.716, 1.305, 18.787], [4.744, 2.044, 23.531], [4.749, 7.291, 23.537], [9.996, 6.143, 23.963], [9.997, 4.704, 22.435], [9.819, 5.002, 20.308], [1.248, 7.29, 23.541], [6.782, 1.527, 17.137], [6.499, 8.586, 23.91], [0.546, 4.927, 17.595], [4.747, 8.543, 21.954], [6.493, 0.898, 23.959], [1.152, 4.877, 19.569], [0.713, 2.802, 19.117], [6.32, 3.444, 14.689], [9.719, 8.56, 12.551], [10.423, 8.924, 18.21], [0.105, 7.1, 16.99], [4.156, 0.824, 16.842], [8.604, 3.121, 13.872], [1.971, 8.536, 14.542], [1.735, 0.303, 15.096], [4.931, 3.505, 17.791], [7.14, 6.741, 14.944], [7.001, 5.397, 17.446], [10.381, 1.938, 13.117], [3.146, 5.134, 16.176], [3.792, 7.281, 14.303], [10.066, 2.053, 10.93]]}, "structure_after_r2SCAN": {"cell_angstrom": [10.5, 10.5, 29.0], "elements": "O O O Si O O Si O O Si Si Si O O Si Si O Si O Si O Si Si Si O O Si O Si O O O Si Si O O Si O O Si O O Si O O O O O O O O O O Si O Si Si O O Si O O O O O O O O Si O O O O O O O Hf Hf Hf Hf Hf Hf O Hf O Hf O O O O Hf O Hf O O O Hf O O Hf O O O O O O Hf Hf O O O O Hf Hf O O O O O O O O O O Hf O O O O O Hf Hf Hf Hf O Hf O Hf O O O O O Hf O O Rb O Eu Rb Eu Eu O O Rb O O Rb O Eu", "tags": "1001000010000011101111011111001000101000010000101111001100011000011101012112222121111112122211222211221111112121212121112122212122112222121212211111111111111111", "positions_angstrom": [[2.058, 9.456, 12.465], [1.394, 6.51, 7.292], [8.62, 4.161, 5.035], [-0.002, 5.728, 10.151], [8.257, 10.079, 8.574], [5.277, 7.773, 5.507], [3.845, 8.242, 6.074], [9.301, 0.424, 6.473], [4.97, 8.448, 9.872], [4.896, 7.31, 8.785], [1.675, 0.043, 8.66], [8.517, 4.153, 8.163], [9.757, 8.275, 7.206], [2.667, 0.768, 7.623], [7.945, 10.2, 10.181], [6.732, 2.425, 11.015], [5.631, 2.692, 12.185], [6.628, 7.547, 6.36], [4.227, 5.982, 9.434], [2.981, 10.385, 11.605], [4.07, 1.941, 9.729], [4.389, 6.574, 12.958], [4.367, 3.67, 6.078], [5.585, 8.786, 11.308], [6.874, 0.872, 10.538], [9.374, -0.052, 10.819], [5.105, 3.484, 13.551], [9.112, 5.369, 13.817], [2.022, 5.938, 5.91], [6.277, 7.185, 7.927], [7.181, 8.991, 10.999], [3.202, 4.806, 5.943], [3.911, 0.792, 6.613], [8.727, 9.536, 7.124], [6.367, 3.016, 9.5], [3.847, 7.892, 7.678], [0.172, 5.505, 13.349], [3.892, 2.138, 5.655], [4.679, 3.568, 7.667], [0.535, 7.675, 8.013], [0.061, 2.708, 6.204], [5.013, 5.099, 13.232], [7.195, 4.681, 5.705], [7.486, 8.92, 6.293], [1.434, 8.998, 8.256], [0.747, 5.16, 5.193], [10.452, 5.956, 11.742], [3.81, 9.864, 5.832], [10.343, 7.146, 9.38], [8.151, 2.914, 11.592], [5.59, 7.522, 12.321], [2.86, 1.513, 12.011], [7.202, 4.192, 7.243], [10.064, 4.243, 5.854], [3.498, 4.05, 11.092], [3.086, 5.504, 10.522], [5.148, 2.332, 8.595], [7.341, 6.294, 5.644], [0.371, 0.977, 8.459], [2.948, 2.581, 10.707], [2.322, 10.447, 10.112], [2.702, 7.331, 5.32], [9.688, 4.899, 7.306], [8.979, 2.593, 8.279], [5.714, 4.137, 5.227], [1.599, 5.414, 9.873], [1.495, 2.711, 10.115], [9.187, 4.76, 9.64], [9.943, 1.676, 7.328], [3.21, 6.494, 11.812], [5.21, 1.019, 7.609], [4.581, 9.987, 11.78], [10.076, 0.918, 23.784], [10.143, 10.2, 20.212], [2.798, 9.918, 20.207], [1.327, 3.311, 21.768], [3.079, 4.729, 22.249], [1.327, 2.066, 23.356], [8.333, 7.311, 23.359], [10.192, 3.105, 17.27], [6.579, 4.73, 22.248], [8.004, 5.392, 19.132], [4.084, 7.733, 18.814], [8.932, 8.654, 19.479], [0.888, 6.624, 14.27], [2.265, 8.605, 18.737], [9.014, 6.927, 18.346], [8.338, 8.56, 21.776], [8.724, 3.535, 15.952], [1.328, 5.839, 21.968], [10.08, 9.975, 22.262], [1.33, 8.56, 21.776], [1.55, 1.092, 19.796], [1.371, 6.862, 18.993], [10.083, 8.607, 23.738], [3.078, 8.609, 23.732], [8.328, 2.064, 23.354], [3.076, 3.361, 23.724], [3.243, 4.85, 20.094], [4.779, 3.201, 19.613], [10.077, 3.36, 23.729], [4.828, 0.59, 21.965], [6.257, 1.898, 19.728], [10.305, 8.931, 15.372], [7.029, 7.317, 19.836], [8.333, 3.39, 18.458], [5.196, 6.888, 20.113], [1.697, 2.128, 14.074], [4.83, 5.843, 21.961], [3.702, 2.927, 14.142], [6.576, 3.36, 23.72], [3.246, 2.029, 19.707], [3.076, 9.977, 22.258], [6.787, 3.527, 16.706], [3.083, 6.166, 23.777], [6.175, 4.925, 20.079], [8.33, 0.587, 21.97], [1.843, 0.186, 18.04], [0.912, 4.057, 13.394], [2.131, 8.377, 16.722], [3.078, 0.92, 23.78], [0.905, 2.584, 15.794], [1.326, 0.588, 21.971], [4.826, 3.317, 21.765], [6.578, 9.978, 22.257], [7.594, 9.854, 18.904], [6.58, 6.167, 23.776], [9.626, 1.119, 17.425], [8.334, 3.311, 21.768], [8.331, 5.84, 21.965], [0.461, 10.356, 16.6], [7.784, 1.314, 18.667], [4.827, 2.066, 23.35], [4.831, 7.313, 23.355], [10.079, 6.165, 23.781], [10.08, 4.726, 22.253], [9.906, 5.027, 20.15], [1.33, 7.312, 23.36], [6.871, 1.541, 17.003], [6.581, 8.609, 23.729], [0.669, 4.895, 17.474], [4.829, 8.565, 21.773], [6.576, 0.92, 23.778], [1.24, 4.904, 19.442], [0.75, 2.825, 19.027], [6.348, 3.398, 14.635], [9.612, 8.594, 12.692], [10.437, 8.957, 18.049], [0.143, 7.074, 16.83], [4.231, 0.809, 16.847], [8.829, 3.222, 13.851], [2.074, 8.545, 14.466], [1.877, 0.328, 15.015], [4.974, 3.517, 17.642], [7.01, 7.06, 15.235], [7.031, 5.395, 17.39], [10.457, 1.699, 13.077], [3.215, 5.132, 16.124], [3.943, 7.268, 14.314], [10.13, 1.968, 10.915]]}, "run_times": ["melt and quench of 2 cells with the learned potential PET-MAD, 64 runs (160 atoms): 1,997 to 6,272 s each on 4 vCPUs (AMD EPYC, Intel Xeon).", "r²SCAN relaxation in VASP, 124 runs (160 atoms): 859 to 5,820 s each on 16 vCPUs (AMD EPYC, Intel Xeon).", "HSE06 single point in VASP, 4 runs (160 atoms): 1,174 to 1,704 s each on 16 vCPUs (AMD EPYC).", "r²SCAN relaxation in VASP, with no result as it passed its time limit: 24,004 s on 16 vCPUs (AMD EPYC)."]}